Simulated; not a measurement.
{"formula": "SrLa5Te6", "space_group": "C2/m", "property": "plasma frequency and Fermi velocity", "method": {"name": "r²SCAN+rVV10", "program": "The DFT code and BoltzTraP2 26.3.1", "known_error": "In our tests on 28 metals, its plasma frequencies missed the measured ones by 13% in the median and were mostly too high, most of all in the magnets Fe and FeSn, at 1.7 and 2.6 times the measured."}, "notes": ["BoltzTraP2 interpolated the bands from 8412 irreducible k-points. The sums over the Fermi surface are at 300 K, without spin–orbit coupling. The plasma frequency is Drude's, unscreened. All electrons are taken to have one mean free path λ, which isn't calculated. Correlations that make electrons heavier are left out."], "values": {"plasma_frequency_eV": 3.65, "rms_fermi_velocity_1e5_m_per_s": 5.43, "resistivity_times_mean_free_path_1e-16_ohm_m2": 21.1, "lowest_plasma_frequency_eV": 3.39, "highest_plasma_frequency_eV": 3.93, "resistivity_times_mean_free_path_along_best_axis_1e-16_ohm_m2": 18.6, "resistivity_times_mean_free_path_along_worst_axis_1e-16_ohm_m2": 24.1}, "structure": {"cell": {"a": 7.948, "b": 13.724, "c": 7.951, "beta": 109.33}, "sites": [["Sr", "2a", 0, 0, 0], ["La", "2d", 0, 0.5, 0.5], ["La", "4g", 0, 0.3336, 0], ["La", "4h", 0, 0.1649, 0.5], ["Te", "4i", 0.2507, 0, 0.7513], ["Te", "8j", 0.2494, 0.3332, 0.7488]], "relaxed_in": "r²SCAN+rVV10", "starting_structure": "a calculated one from the Alexandria database"}, "ground_state": {"method": "r²SCAN+rVV10", "program": "dft", "energy_above_hull_meV_per_atom": 19, "magnetic_order": "none"}, "notes_on_the_results": {"notes": ["The plasma frequency is 3.93 eV at 5° from [101], 3.60 along b and 3.39 at 5° from [10−1], with a root mean square of 3.65. On their own k-mesh, these sums have 0.59 states per eV and atom at the Fermi level.", "The resistivity times λ is 18.6 × 10⁻¹⁶ Ω m² at 3° from [101], 21.3 along b and 24.1 at 3° from [10−1], with a harmonic mean of 21.1."]}, "run_times": {"this_property": ["r²SCAN+rVV10 single point with band energies, 17 runs (12 atoms, 5×5×5 k-mesh): from 19 s (bands at 60 k-points) to 2.2 min (bands at 1,402 k-points) on 16 vCPUs (AMD EPYC), summing to 21 min.", "BoltzTraP2, band interpolation and Boltzmann transport, 5 runs (12 atoms): from 3 s (7 bands, 159 irreducible k-points) to 47 s (7 bands, 2,846 irreducible k-points) on 4 vCPUs (AMD EPYC), summing to 65 s.", "BoltzTraP2, band interpolation and Boltzmann transport (12 atoms, 7 bands, 8,412 irreducible k-points): 2.5 min on 32 vCPUs (AMD EPYC).", "Together these used 7.1 vCPU-hours."]}}